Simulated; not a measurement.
{"formula": "Ag4(SO4)Te", "space_group": "P2_13", "property": "vacancy", "of": {"defect": "S vacancy", "charge": 0}, "method": {"name": "r²SCAN supercell, relaxed in a fixed cell", "program": "dft", "known_error": "In 25 pure metals the vacancy's energy was 0.3 eV from the measured one on average and up to 1.1 eV off, and five vacancies other than O's in compounds with a gap were 0.2 to 1.1 eV too low; no alloy or metallic compound was checked, and of magnetic compounds only two oxides, whose O vacancies were 0.3 and 0.9 eV too high."}, "notes": ["Only the neutral defect was calculated, though in a crystal with a gap a charged one may cost less.", "The values leave out spin–orbit coupling.", "The remaining notes are on the crystal's structure and ground state.", "r²SCAN puts Cu's and Ag's filled d levels too high, so such a compound's gap is typically 0.8 to 1.5 eV too narrow, and can close."], "caution": "The crystal's structure or ground state is in some doubt; see the notes after the results.", "structure": {"cell": {"a": 8.741}, "sites": [["Ag", "4a", -0.0093, -0.0093, -0.0093], ["Ag", "12b", 0.0256, 0.0976, 0.2919], ["Te", "4a", 0.6791, 0.6791, 0.6791], ["S", "4a", 0.3737, 0.3737, 0.3737], ["O", "4a", 0.2769, 0.2769, 0.2769], ["O", "12b", 0.0395, 0.5127, 0.7799]], "relaxed_in": "r²SCAN", "starting_structure": "a calculated one from the Materials Project"}, "values": {"formation_energy_with_its_atom_put_in_its_element_eV": null, "element_as": null, "change_of_net_moment_muB": null}, "ground_state": {"method": "r²SCAN", "program": "dft", "energy_above_hull_meV_per_atom": 0, "magnetic_order": "none"}, "notes_on_the_results": {"notes": ["Its energy isn't settled. Of the 50 atoms over 5.1 Å away, it moves 1 by more than the 0.5 Å that is allowed. The largest such move is Te's 0.53 Å, so the supercell may be too small for it, or the crystal unstable. In a supercell of 80 atoms that repeats every 12.4 Å, the calculation gave 8.59 eV for the vacancy, against orthorhombic S₈ (space group Fddd). A lone vacancy's energy in this crystal may be very different, so nothing here counts as a value. A learned potential (PET-OMat) gave DFT its first guess. Five further starting structures for DFT had a new bond or two between the vacancy's anions, or one anion moved into the empty site. Those gave no clearly lower form.", "The remaining notes are on the crystal's structure and ground state.", "The crystal's relaxation moved far from the starting structure."]}, "run_times": {"this_property": ["The learned potential PET-OMat, relaxations of a supercell with a vacancy (79 atoms, 1 defect position): 2.2 min on 16 vCPUs (AMD EPYC).", "r²SCAN relaxation in a fixed cell, 11 runs (2×2×2 k-mesh): from 62 s (79 atoms, 6 steps) to 4.3 min (79 atoms, spin-polarised, 11 steps) on 16 vCPUs (AMD EPYC), summing to 24 min.", "r²SCAN single point, 20 runs (79 atoms): from 23 s (2×2×2 k-mesh) to 2.9 min (2×2×2 k-mesh, spin-polarised) on 16 vCPUs (AMD EPYC), summing to 26 min.", "r²SCAN single point, 2 runs (40 atoms): 22 s (16 k-points) and 32 s (32 k-points) on 4 vCPUs (Intel Xeon 6975P-C).", "Together these used 14 vCPU-hours.", "Its runs, timed or not, include those on the perfect crystal, but not any shared ones behind its element's energy."]}}